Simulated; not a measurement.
{"formula": "LaYCuSi3", "space_group": "Fmmm", "property": "optical response and colour of a metal", "method": {"name": "r²SCAN", "program": "dft", "known_error": "In our tests on 21 metals, its reflectance near 633 nm missed the measured one by 4 percentage points in the median, but by 19 to 28 in copper, TiN and AuAl₂, and in an earlier test by 38 in VN."}, "notes": ["The spectrum is that of independent particles, without local fields or spin–orbit coupling. The free electrons' damping isn't calculated, but taken as 0.1 eV. The transitions between bands are smeared by 0.1 eV, and their lifetimes, which would smooth peaks and dips, are left out.", "A reflectance is a flat surface's at normal incidence, and the colour is that of its mirror reflection in daylight. They and ε are means over polarisations. The film is free-standing and has that mean ε, and the sunlight is AM1.5G. The sphere is far smaller than the wavelength, and a value for a range is a mean over photon energy. The dip is the lowest clear local minimum from 390 to 750 nm, and its place is only rough.", "r²SCAN misplaces the f levels of La, so the transitions from or to them are unreliable.", "The lowest plasmon is taken as the first energy at which ε₁ rises through zero with an ε₂ under 2, or under 5 if that zero is sharp. The strongest peak of energy loss can lie far higher. Over 8 eV ε₁ often grazes zero, so the plasmon can be many eV wide, and another zero could have counted. Its energy hasn't been tested against measurement."], "values": {"unscreened_plasma_energy_of_free_electrons_eV": 2.91, "least_unscreened_plasma_energy_over_polarisations_eV": 2.67, "polarisation_of_plasmon_and_onset": "along a", "lowest_plasmon_eV": 14.68, "interband_onset_eV": null, "reflectance_percent": {"450 nm": 45, "550 nm": 45, "633 nm": 56, "650 nm": 57}, "permittivity_at_633_nm": {"ε1": -1.0, "ε2": 22}, "dip_in_reflectance": {"wavelength_nm": 520, "reflectance_percent": 42}, "interband_ε2": {"0.5 eV": 39, "0.75 eV": 13, "1 eV": 12, "1.25 eV": 20, "1.5 eV": 26, "2 eV": 20, "3 eV": 14, "5 eV": 8.6}, "plasmonic_quality_−ε1/ε2_at_633_nm": 0.05, "colour_CIELAB": {"L*": 74, "a*": 8, "b*": 3, "C*": 9}, "sunlight_absorbed_by_an_opaque_piece_percent": 49, "daylight_through_a_10_nm_film_percent": 29, "width_of_hyperbolic_range_eV": 0.0, "absorption_of_a_small_sphere_in_water_um2_per_um3": {"400 to 700 nm": 15, "700 to 1350 nm": 4.0}, "mean_interband_ε2_from_800_to_2500_nm": 19}, "structure": {"cell": {"a": 8.073, "b": 8.531, "c": 14.015}, "sites": [["La", "8f", 0.25, 0.25, 0.25], ["Y", "8h", 0, 0.2428, 0], ["Cu", "8i", 0, 0, 0.3349], ["Si", "8i", 0, 0, 0.1664], ["Si", "16n", 0.2433, 0, 0.417]], "relaxed_in": "r²SCAN", "starting_structure": "a calculated one from the Open Quantum Materials Database"}, "ground_state": {"method": "r²SCAN", "program": "dft", "energy_above_hull_meV_per_atom": 25, "magnetic_order": "none"}, "notes_on_the_results": {"notes": ["The free electrons' plasma energy is 2.91 eV (3.2 along a, 2.8 along b and 2.7 along c). The plasmon is given for light polarised along a, where the crystal conducts best. That polarisation's ε₁ first rises through zero at 0.84 eV, but with an ε₂ of 12 that is too damped to count as a plasmon. The lowest zero that is sharp, or has little loss, is the plasmon at 14.68 eV.", "Up to 8 eV, the mean ε₂ of the transitions between bands has a local peak of 28 at 1.7 eV. For light polarised along a, the ε₂ of the transitions between bands is already over 1 at 0.3 eV, the lowest energy that is looked at, so no onset is given. A clear window, in which it stays under 1 just above the plasmon, is looked for only where the plasmon lies under 5 eV.", "At 633 nm, by axis, ε is −1.3 + 27i along a, −3.3 + 16i along b and 1.6 + 24i along c. Depending on the polarisation, it reflects 59% along a, 54% along b and 55% along c, a contrast of 5 points.", "The absorption of a small sphere of it in water has no strong, clear peak between 0.5 and 5 eV, but rises to 59 μm² per μm³ by 5 eV. The sphere's plasmon needs ε₁ near −3.5 and a small ε₂.", "From 3.40 eV to 4.68 eV, ε₁ is negative for one polarisation and positive for another, and that is the widest of several such stretches. But to count as hyperbolic it has to be larger in size than ε₂ in both, and no such range is 0.05 eV wide. Within that stretch it comes nearest at 3.91 eV, where ε is −2.9 + 13i along a, 3.1 + 12i along b and −3.9 + 15i along c.", "The remaining notes are on the crystal's structure and ground state.", "Another structure of this formula, one from OQMD in space group Fmmm too but with its atoms arranged differently, lies 16 meV per atom below the crystal."]}, "run_times": {"this_property": ["r²SCAN single point with independent-particle optics (12 atoms, 256 k-points, 158 bands, k·p interpolation between the k-points): 1.9 min on 4 vCPUs (AMD EPYC)."]}}